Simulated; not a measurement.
{"formula": "La2Mn3IrSi4", "space_group": "P-4m2", "property": "relaxed structure and formation energy", "method": {"name": "r²SCAN", "program": "dft", "known_error": "On magnetic metals in our tests, it missed measured formation enthalpies by 0.08 eV per atom and volumes by 2% on average. Its competing phases and elements may have used one too. Put on one zero, their energies agreed within 0.13 meV per atom in nine of ten, but about one magnetic run in fifty ended in another state."}, "notes": ["A learned potential took the relaxation's first steps, and DFT finished it. No distortion of lower symmetry was looked for, except any that an order of spins or orbitals brings, so the crystal may be unstable against one.", "The values with spin–orbit coupling rest on a further run, with no atom moved and the spins started along c. All the others leave it out.", "The hull is built from a list of measured and predicted phases of these elements, in the same method. Most of those were relaxed by a learned potential and then loosely by DFT, which in a few left the potential's cell as it was.", "In our tests the cohesive energies of 22 transition metals missed by 0.4 eV per atom on average, and a compound carries its elements' errors in proportion.", "The states at the Fermi level are averaged over about 0.1 eV.", "A label such as Mn1 counts that element's sites, in the structure's order.", "The formation energy is relative to double hcp La, antiferromagnetic δ-Mn (lower in r²SCAN than its usual form), fcc Ir and diamond Si.", "Our list of phases has no other structure of this formula, so none was compared.", "r²SCAN can give a metal moments that are too large, or that the real one lacks, and can choose the wrong order."], "structure": {"cell": {"a": 4.171, "c": 10.461}, "sites": [["La", "2g", 0, 0.5, 0.2539], ["Mn", "1a", 0, 0, 0], ["Mn", "1b", 0.5, 0.5, 0], ["Mn", "1c", 0.5, 0.5, 0.5], ["Ir", "1d", 0, 0, 0.5], ["Si", "2g", 0, 0.5, 0.6228], ["Si", "2g", 0, 0.5, 0.8647]], "relaxed_in": "r²SCAN", "before_relaxation": {"source": "a calculated one, made by putting other elements into a structure from the Materials Project or the Crystallography Open Database and relaxing it with the learned potential PET-OMat", "space_group": "P-4m2", "cell": {"a": 4.053, "c": 10.535}, "sites": [["La", "2g", 0, 0.5, 0.2478], ["Mn", "1a", 0, 0, 0], ["Mn", "1b", 0.5, 0.5, 0], ["Mn", "1c", 0.5, 0.5, 0.5], ["Ir", "1d", 0, 0, 0.5], ["Si", "2g", 0, 0.5, 0.6258], ["Si", "2g", 0, 0.5, 0.8788]]}}, "values": {"formation_energy_eV_per_atom": -0.756, "energy_above_hull_meV_per_atom": 8, "cohesive_energy_eV_per_atom": 5.09, "band_gap_eV": 0.0, "states_at_fermi_level_per_eV_per_atom": 0.41, "unenhanced_sommerfeld_coefficient_mJ_per_K2_per_mol_of_atoms": 0.97, "density_g_per_cm3": 6.82, "volume_Å3_per_atom": 18.19, "magnetic_order": "ferrimagnetic", "kind_of_order_is_decided_in_this_method": true, "net_moment_μB_per_formula_unit": 3.59, "formation_energy_with_spin_orbit_eV_per_atom": -0.756, "band_gap_with_spin_orbit_eV": 0.0, "states_at_fermi_level_with_spin_orbit_per_eV_per_atom": 0.4, "dimensions_of_bonding": 3, "is_polar": false, "nearest_neighbours_Å": {"Ir–Si": 2.45, "Mn–Si": 2.45, "La–Si": 3.2}, "neighbours": {"La": "8 Si (4 at 3.20 and 4 at 3.22 Å), 6 Mn (2 at 3.31 and 4 at 3.38 Å) and 2 Ir at 3.31 Å [1 more Si at 3.86 Å]", "Mn1 and Mn2": "4 Si at 2.52 Å, 4 Mn at 2.95 Å and 4 La at 3.38 Å", "Mn3": "4 Si at 2.45 Å, 4 Ir at 2.95 Å and 4 La at 3.31 Å", "Ir": "4 Si at 2.45 Å, 4 Mn at 2.95 Å and 4 La at 3.31 Å", "Si1": "2 Mn at 2.45 Å, 2 Ir at 2.45 Å, 1 Si at 2.53 Å and 4 La at 3.22 Å [1 more La at 3.86 Å]", "Si2": "4 Mn at 2.52 Å, 1 Si at 2.53 Å and 4 La at 3.20 Å"}, "lowest_mixture_of_other_formulas": [{"formula": "LaMn2Si2", "space_group": "I4/mmm", "share_of_atoms": 0.5, "formation_energy_eV_per_atom": -0.631, "structure_is_from": "the Materials Project"}, {"formula": "LaMnIrSi2", "space_group": "I-4m2", "share_of_atoms": 0.5, "formation_energy_eV_per_atom": -0.898, "structure_is_from": "OQMD"}], "energy_above_that_mixture_meV_per_atom": 8}, "run_times": {"relaxation_and_ground_state": ["The learned potential PET-OMat, first guess at the structure, which DFT may not use (10 atoms): 7 s on 4 vCPUs (AMD EPYC).", "r²SCAN single point, 23 runs (spin-polarised): from 13 s (10 atoms, 256 k-points, light settings) to 2.2 min (20 atoms, 128 k-points, light settings) on 4 vCPUs, summing to 19 min.", "r²SCAN single point, 6 runs (20 atoms, 128 k-points, spin-polarised, light settings): 16 to 26 s each on 16 vCPUs (AMD EPYC), summing to 2.0 min.", "r²SCAN relaxation, 5 runs (spin-polarised): from 43 s (10 atoms, 256 k-points, 6 steps) to 3.7 min (20 atoms, 128 k-points, 7 steps) on 4 vCPUs, summing to 8.0 min.", "r²SCAN single point with band energies (10 atoms, 486 k-points, bands at 126 k-points, spin-polarised): 73 s on 4 vCPUs (AMD EPYC).", "r²SCAN single point with density of states (10 atoms, 147 k-points, 1,176-point k-mesh for the density of states, spin-polarised): 84 s on 4 vCPUs (Intel Xeon Platinum 8488C).", "r²SCAN+SOC single point with density of states (10 atoms, 147 k-points, 1,176-point k-mesh for the density of states): 1.7 min on 16 vCPUs (AMD EPYC).", "Together these used 3.0 vCPU-hours."]}}